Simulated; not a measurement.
{"formula": "Co3U2O8", "space_group": "Pnnm", "property": "magnetic ordering temperature, exchange couplings and magnons", "method": {"name": "r²SCAN+U (U = 2.3 eV on Co and 1 eV on uranium) fit to collinear orders' energies, with a classical Monte Carlo", "program": "The DFT code and UppASD 6.0.2", "known_error": "On oxides and fluorides with a U it was mostly too low, and came within a quarter of the measured ordering temperature for 7 of 9 in our first test but only 1 of 11 in a second, where it gave 0.1 to 2 times the measured one, and it was far too high for a ferromagnetic iodide."}, "notes": ["These values belong to the calculated collinear order, which may well not be the real one, and another order would have others.", "The couplings are from the energies of collinear orders, with the relaxed crystal held. 25 runs were made, in cells of up to 52 atoms. The k-meshes have 16 to 36 points.", "The Curie–Weiss temperature is much rougher than an ordering temperature, and can have the wrong sign where couplings compete.", "With a U the couplings and magnons may still be too strong. Classical spins order too low, which can hide that in the temperature.", "An element's sites are numbered as they come in the structure.", "The remaining notes are on the crystal's structure and ground state.", "The ground state's moments on uranium are the spins alone, without the orbital moments that spin–orbit coupling brings. The real moments on uranium, and their order, may be quite different, or they may vanish.", "In our tests on oxides, the gap in r²SCAN with a U missed measured ones by 0.5 eV on average, and was about as often too wide as too narrow.", "With spin–orbit coupling a gap in r²SCAN+U is usually too narrow, so it needn't be nearer the real one than the gap without.", "r²SCAN+U can choose the wrong magnetic order, or give one to a crystal that really has none."], "caution": "The crystal's structure or ground state is in some doubt; see the notes after the results.", "values": {"neel_temperature_K": null}, "structure": {"cell": {"a": 5.123, "b": 10.349, "c": 6.121}, "sites": [["Co", "2a", 0, 0, 0], ["Co", "4f", 0, 0.5, 0.2388], ["U", "4g", 0.4571, 0.2676, 0], ["O", "4g", 0.1989, 0.4111, 0], ["O", "4g", 0.3195, 0.9017, 0], ["O", "8h", 0.2036, 0.1493, 0.2318]], "relaxed_in": "r²SCAN+U (U = 2.3 eV on Co and 1 eV on uranium)", "starting_structure": "a measured one from the Crystallography Open Database"}, "ground_state": {"method": "r²SCAN+U", "program": "dft", "energy_above_hull_meV_per_atom": 19, "magnetic_order": "antiferromagnetic"}, "notes_on_the_results": {"notes": ["Because of the f moments of U, none of the figures below is given as a value.", "They are fitted to E = −Σ J e·e over pairs of unit vectors, so a positive J favours parallel spins. There are 16 couplings, out to 5.3 Å, which take in those of longer bonds. Of the couplings, 9 are too small to tell from none, and taken as none. The fit misses the energies by 0.26 meV per spin, where those energies span 15 meV per spin. So large a misfit could hide weak couplings that matter, so the results are rough. The spins are Co1 3.0, Co2 3.0 and U 1.0 μB, by the orders' net moments. Spin–orbit coupling is left out, and the functional describes the f moments of U badly, so what follows may be far from the truth.", "The chief couplings in meV, each with the first atom's number of such neighbours and how their spins lie: Co2–Co2 +4.65 (1 at 2.92 Å, parallel); Co1–Co2 +0.82 (4 at 3.02 Å, half opposed); Co2–U −1.30 (2 at 3.21 Å, half opposed), +5.72 (2 at 3.66 Å, parallel), +0.51 (2 at 3.96 Å, parallel); Co1–U +4.26 (2 at 3.93 Å, parallel); U–U −0.58 (4 at 4.01 Å, half opposed).", "All of one atom's couplings add up to: Co1 +8.51, Co2 +17.1, U +16.7 meV. In such a sum each counts as positive where it favours this order. In the model, parallel spins lie 0.85 meV per spin above this order, with the structure held.", "Cooled in UppASD, the model ends in another collinear order, 0.85 meV per spin below this order. That gain is 10.0% of the cooled state's energy. In that state the Co1–Co2 pairs at 3.02 Å that are parallel in this order have a mean cosine of −1.00, and the Co2–U pairs at 3.21 Å that are parallel in this order have a mean cosine of −1.00.", "In a classical Monte Carlo (UppASD) the cooled state orders at 37 K, against 73 K in mean field. That state isn't the collinear order that was calculated. The Curie–Weiss temperature is +41 K for these classical spins.", "With the same couplings, quantum spins that all had one S would have mean-field and Curie–Weiss temperatures (S + 1)/S times as large as these classical ones. But the model's moments differ in size, and if the real spins do too, no such factor holds.", "The remaining notes are on the crystal's structure and ground state.", "The ground state's band edges weren't searched for again with spin–orbit coupling, so its gap with that may be too wide."]}, "run_times": {"this_property": ["r²SCAN+U single point, 21 runs (spin-polarised): from 31 s (26 atoms, 36 k-points) to 2.5 min (52 atoms, 16 k-points) on 16 vCPUs (AMD EPYC), summing to 29 min.", "r²SCAN+U single point, 4 runs (26 atoms, 36 k-points, spin-polarised): 72 to 87 s each on 4 vCPUs (AMD EPYC), summing to 5.3 min.", "UppASD, classical Heisenberg Monte Carlo temperature scan with the model's ground state (20 spins and 92 couplings per cell, supercells of some thousands of spins): 79 s on 16 vCPUs (AMD EPYC).", "Together these used 8.5 vCPU-hours."]}}